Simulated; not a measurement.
{"formula": "Ge2TeSe", "space_group": "Pm", "property": "point defect", "of": {"defect": "F on Te's site"}, "method": {"name": "HSE06 supercell at one k-point, with the atoms held where r²SCAN+rVV10 left them after a search in PBEsol, and corrected for its size", "program": "VASP 6.6.1, with our DFT code for the band gap and the permittivities, and pydefect 0.10.1 for the correction", "known_error": "Twenty donors' levels were 0.13 eV from measured ones on average, but the eight deeper than 0.1 eV were 0.3 off and the worst 1.2; those tests had no host whose gap r²SCAN closes."}, "notes": ["Charges from +1 to −1 were calculated, in a supercell of 48 atoms whose images lie 11.1 Å apart. There, at one mean-value k-point, away from Γ, VASP relaxed nine defect structures with PBEsol, and then, with r²SCAN+rVV10, the best at each charge that the defect held. A relaxation stops, often at its first step in the second functional, once it is predicted to gain under 4 meV more in the first or 8 meV in the second, and that gain is counted. One that runs out of steps may have up to 50 meV left. The size correction (after Kumagai and Oba) uses a static permittivity of 37 to 99 by axis, from our DFT code's perturbation theory with r²SCAN. That functional gives this crystal next to no gap, so the permittivity is a rough one, from a coarse k-mesh that avoids the points of high symmetry.", "A shallow level's depth isn't the hybrid's own, since the model takes its mass and permittivity from the study in r²SCAN."], "caution": "Some of these results are doubtful; see the notes after them.", "values": {"host_band_gap_eV": 0.2, "stable_charges": [1, 0], "transition_levels": [{"charges": "+1/0", "above_valence_band_eV": 0.2, "below_conduction_band_eV": 0.0, "kind": "shallow donor"}]}, "structure": {"cell": {"a": 4.276, "b": 4.045, "c": 5.91, "beta": 94.32}, "sites": [["Ge", "1a", 0, 0, 0], ["Ge", "1b", 0.4645, 0.5, 0.4688], ["Te", "1a", 0.9223, 0, 0.5162], ["Se", "1b", 0.3965, 0.5, 0.03]], "relaxed_in": "r²SCAN+rVV10", "starting_structure": "an ordered model of a disordered alloy, made by putting other elements into a structure from the Materials Project or the Crystallography Open Database and relaxing it with the learned potential PET-OMat"}, "ground_state": {"method": "r²SCAN+rVV10", "program": "our DFT code", "energy_above_hull_meV_per_atom": 58, "magnetic_order": "none"}, "notes_on_the_results": {"notes": ["VASP then ran HSE06 on two of the defect's structures and on the perfect cell, with the atoms held. Those are the states that were stable in r²SCAN or might become so, and the hybrid hasn't tested any other charge. The valence-band top is the perfect cell's highest level, moved by r²SCAN's step from its k-point to the true top, and the gap of 0.2 eV is HSE06's by our DFT code. Spin–orbit coupling is left out, and may narrow that gap by up to a few tenths of an eV.", "As the Fermi level rises through the gap, the defect's charge goes from +1 to 0. (+1/0) is shallow: no deeper state of its electron was found, and a hydrogen-like model with a calculated band mass of 0.19 free-electron masses binds it by under 0.01 eV. No negative state was found to be stable in the gap (though the crossing (+1/−1) lies only 0.08 eV inside the conduction band).", "Counting from the valence-band top, the study from r²SCAN+rVV10's energies, in the same gap, has (+1/−1) at 0.15 eV.", "At a charge of +1, it has 3 Ge at 1.89 to 3.00 Å, where Te had 6 Ge at 2.81 to 3.10 Å, and lies 0.8 Å off the site.", "A DX centre isn't ruled out, since the search has missed that deep state of charge −1 in other such donors. With so narrow a gap in r²SCAN the bands are far from parabolic, so the band mass is rough, and so is a shallow level's depth. Only the nearest neighbours are listed, so longer bonds may be left out.", "In r²SCAN+rVV10 the crystal's bands meet or nearly do, so its step to the valence-band top is rough.", "The remaining notes are on the crystal's structure and ground state.", "The ground state's bands, in r²SCAN+rVV10, touch or overlap only slightly, and that functional can close a real gap."]}, "run_times": {"this_property": ["Our DFT code, r²SCAN single point, 2 runs (4 atoms): 5 s (90 k-points) and 8 s (350 k-points) on 4 vCPUs (AMD EPYC).", "Our DFT code, r²SCAN single point with band energies, 6 runs (4 atoms): from 6 s (216 k-points, bands at 20 k-points) to 15 s (216 k-points, bands at 339 k-points) on 4 vCPUs (AMD EPYC), summing to 53 s.", "Our DFT code, r²SCAN single point with band energies (4 atoms, 216 k-points, bands at 2,024 k-points): 24 s on 16 vCPUs (AMD EPYC).", "Our DFT code, HSE06 single point with band energies, 4 runs (4 atoms, 168 k-points): from 54 s (bands at 3 k-points) to 3.1 min (bands at 9 k-points) on 16 vCPUs, summing to 6.4 min.", "Our DFT code, r²SCAN DFPT permittivity and Born charges with their ground state (4 atoms, 72 k-points): 79 s on 4 vCPUs (AMD EPYC).", "Our DFT code, r²SCAN DFPT Γ-point phonons with their ground state (4 atoms, 72 k-points): 3.1 min on 4 vCPUs (AMD EPYC).", "pydefect, finite-size charge corrections, 10 runs: 2 to 3 s each on 4 vCPUs, summing to 27 s.", "Its runs, timed or not, include those on the perfect crystal, and the semilocal search for the defect's structures."]}}